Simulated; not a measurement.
{"molecule": "Ir(SiH3)(CO)4", "what": "The cross section and rate for the ionisation of tetracarbonyl(silyl)iridium by electrons, with its polarisability, in the gas", "formula": "C4H3IrO4Si", "ligands": {"SiH3": "silyl", "CO": "carbonyl"}, "about": "Each species is calculated as one molecule in vacuum, in its lowest form found. Molecules are chosen to fill series, and some have never been made.", "series": ["The ions of M(SiH3)(CO)4, in the gas", "The ions of Ir(CO)4X, in the gas", "The ions of Ir(SiH3)(CO)ₙ, in the gas"], "method": {"structure": "The lowest form found of the neutral, a singlet, from starts that the learned potential OrbMol-v2 proposed. It was relaxed in ωB97X-D3(BJ), in PySCF.", "cross_section": "The binary-encounter-Bethe (BEB) model of Kim and Rudd (Phys. Rev. A 50, 3954), a formula with no fitted constant, on the binding and kinetic energies of Hartree–Fock orbitals from PySCF 2.15.1. Those are in def2-TZVP. The level with the largest share (100%) of the orbital that ωB97X-D3(BJ)'s ion lacks is moved to ωB97M-V's vertical ionisation energy, as is any that lies above that, and the others keep Hartree–Fock's energies, which are often too deep. The rates depend strongly on those levels, so they're rougher than the peak. It's the total over all the ions that a collision gives, but leaves out excitation followed by autoionisation. Orbitals of like energies are listed together. Atoms beyond Ne have that basis uncontracted, and SBKJC core potentials, after Huo and Kim (Chem. Phys. Lett. 319, 576). Ionisation from those cores is left out.", "on_G₀W₀'s_levels": "The same sum, on ωB97X-D3(BJ)'s orbitals in that basis, with their binding energies from PySCF's G₀W₀ (density-fitted, by analytic continuation), and with no level moved. Each estimates a band of the photoelectron spectrum, without spin–orbit coupling, though beyond about 20 eV a real band often breaks up into satellites. Levels that DFT puts deeper than 40 eV only keep DFT's energies, and are marked so. A level's make-up is Löwdin's, in the free atoms' orbitals.", "dipole_and_polarisability": "ωB97M-V without its VV10 term, in PySCF, with all electrons in x2c-TZVPPall and diffuse functions. The polarisability is the electronic part alone, from the dipole in small static fields."}, "checks_against_measurements": ["On 1 measured peak cross section of a transition metal's compound, BEB on Hartree–Fock's levels is off by 0.30 Å² (2.0%), but that is too few to judge. BEB on G₀W₀'s levels is off by 9.7%.", "The rates, and the cross sections away from the peak, aren't checked.", "On 23 measured first photoelectron bands of transition metals' compounds (mostly closed shells), G₀W₀ is off by a mean of 0.25 eV (2.6%) and at most 0.7 eV, which passes the limit of 5% that was set beforehand. Their deeper levels aren't checked.", "On 16 measured polarisabilities (of hydrides, halides, three metallocenes and OsO4), ωB97M-V is off by a mean of 0.31 Å³ (3.6%), which passes the limit of 6% that was set beforehand, as do its trends. It had no case like this one, so this counts as unchecked."], "vertical_ionisation_energy_eV": {"ωB97M-V": 9.02, "PBE0-D3(BJ)": 9.1, "r²SCAN-D4": 9.1, "B2GP-PLYP-D3(BJ)": 9.24}, "Hartree–Fock_orbitals_[binding_eV,kinetic_eV,electrons]": [[10.1, 47.9, 4, "moved to the ionisation energy"], [11.0, 30.9, 2], [12.4, 39.9, 4], [13.5, 32.0, 4], [17.7, 51.8, 6], [17.9, 52.2, 6], [18.7, 51.5, 8], [19.1, 42.1, 2], [19.2, 34.2, 2], [20.5, 46.2, 2], [22.5, 67.5, 6], [23.5, 52.9, 2], [41.6, 77.6, 8], [68.2, 60.0, 6], [115.7, 45.8, 2], [310.7, 436.2, 8], [562.5, 794.4, 8]], "BEB_cross_section_Å²": {"10 eV": 0.254, "12 eV": 0.899, "15 eV": 2.47, "20 eV": 5.46, "30 eV": 11.5, "50 eV": 17.1, "70 eV": 18.7, "100 eV": 18.8, "200 eV": 15.7, "500 eV": 9.63, "1000 eV": 5.94}, "its_peak": {"eV": 86, "Å²": 19.0}, "BEB_rate_coefficient_for_Maxwellian_electrons_m³_per_s": {"kT = 2 eV": {"value": 4.8e-16, "with_the_methods'_highest_and_lowest_ionisation_energies": [4.3e-16, 4.8e-16]}, "kT = 3 eV": {"value": 3.5e-15, "with_the_methods'_highest_and_lowest_ionisation_energies": [3.3e-15, 3.5e-15]}, "kT = 5 eV": {"value": 2.2e-14, "with_the_methods'_highest_and_lowest_ionisation_energies": [2.1e-14, 2.2e-14]}, "kT = 10 eV": {"value": 1.2e-13, "with_the_methods'_highest_and_lowest_ionisation_energies": [1.1e-13, 1.2e-13]}}, "on_G₀W₀'s_levels": {"G₀W₀_levels_[binding_eV,kinetic_eV,electrons,make-up]": [[9.1, 49.7, 4, "43% Ir 5d"], [10.3, 33.2, 2, "36% Si 3p, 20% Ir 5d"], [11.0, 42.7, 4, "51% Ir 5d, 24% H 1s"], [12.4, 30.7, 4, "32% H 1s, 27% Ir 5d"], [16.1, 53.1, 12, "62% O 2p, 29% C 2p"], [16.4, 54.9, 4, "38% O 2p, 23% Ir 5d"], [16.8, 52.2, 6, "49% O 2p, 28% C 2p"], [17.1, 48.3, 2, "40% O 2p"], [18.0, 30.1, 2, "33% Si 3s, 24% H 1s"], [19.3, 65.9, 6, "40% O 2p, 26% C 2s"], [20.1, 45.6, 2, "30% C 2s, 21% C 2p"], [35.0, 78.7, 6, "57% O 2s"], [35.7, 79.1, 2, "57% O 2s"], [61.2, 60.5, 6, "98% Ir 5p", "DFT's"], [104.4, 46.8, 2, "94% Ir 5s", "DFT's"], [283.9, 435.4, 8, "99% C 1s", "DFT's"], [525.8, 793.7, 8, "100% O 1s", "DFT's"]], "BEB_cross_section_Å²": {"10 eV": 0.221, "12 eV": 1.1, "15 eV": 3.08, "20 eV": 7.21, "30 eV": 14.2, "50 eV": 20.2, "70 eV": 21.8, "100 eV": 21.7, "200 eV": 17.9, "500 eV": 10.9, "1000 eV": 6.69}, "its_peak": {"eV": 82, "Å²": 22.0}, "BEB_rate_coefficient_for_Maxwellian_electrons_m³_per_s": {"kT = 2 eV": 5.7e-16, "kT = 3 eV": 4.3e-15, "kT = 5 eV": 2.7e-14, "kT = 10 eV": 1.4e-13}, "agreement": "Its first level, at 9.10 eV, is 1% below ωB97M-V's vertical ionisation energy without its spin–orbit shift. Its peak is 16% above that on Hartree–Fock's levels, and its rate at kT = 3 eV is 25% above theirs."}, "in_ωB97M-V": {"dipole_moment_D": 1.4, "mean_polarisability_Å³": 18.6}, "atoms_in_ωB97X-D3(BJ)_Å": "Ir 0.000 0.000 0.000; Si -0.058 -1.298 2.067; H 1.041 -0.904 2.988; H -1.340 -1.102 2.796; H 0.084 -2.754 1.800; C -1.572 -1.045 -0.442; O -2.494 -1.676 -0.671; C -0.189 1.506 1.206; O -0.300 2.368 1.946; C 1.746 -0.818 -0.206; O 2.768 -1.317 -0.297; C 0.045 1.054 -1.669; O 0.070 1.661 -2.629", "run_times": ["ωB97X-D3(BJ) relaxations of a neutral species, with its vibrations, and its single points in four functionals and with spin–orbit coupling, and its ions at that structure, its Hartree–Fock orbitals and its dipole in small fields, in PySCF (13 atoms): 1,041 s on 16 vCPUs (Intel Xeon).", "ωB97X-D3(BJ) single points of a neutral and its cation, with the neutral's Hartree–Fock orbitals and G0W0 levels, in PySCF (13 atoms): 129 s on 16 vCPUs (AMD EPYC)."]}